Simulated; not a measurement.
{"formula": "Fr2PaF6", "space_group": "P-3m1", "property": "orbital make-up of the electronic states", "method": {"name": "r²SCAN, with Löwdin's projections of the states", "program": "our DFT code", "known_error": "In our tests on 61 crystals, our DFT code and VASP agreed within 0.05 eV on a centre and 1 point on a share nine times in ten, but another choice of orbitals often changes a share by 10 to 60% of itself, and typically moves a centre by 0.1 eV, or by 0.3 for an early metal's d and 0.7 for a metal's p."}, "notes": ["Our DFT code projects the states on free atoms' orbitals, made orthogonal by Löwdin's method, and our own script averages over energy, so counts and shares are approximate.", "A shell's centre is the mean energy of the middle 80% of its filled states, over all its element's atoms, and its marks are the means around their 10% and 90% points. Its count includes its share of the bonds, so a formally empty shell has one too.", "What a shell has below the lowest energy that is counted, as in the 2s bands of N, O and F, is left out, so its count can be short.", "Energies are from the valence-band top, and states are counted down to −12 eV. A shell may have gaps between its marks, so its centre is a mean and needn't be a level. Weight in a distant band can pull a mark far out, and the centre too.", "In reality the 5f states of Pa are much changed by spin–orbit coupling and by correlation, which are left out, so their figures are only a rough guide.", "The shares of the highest filled and the lowest empty state are means over any states that are degenerate with them. Those within 0.3 eV can differ, since a flatter band nearby can outweigh that state.", "The rest of the states lies in shells that aren't named, such as most elements' outer s, or in no orbital, as between the atoms. At the lowest empty state it is so large that the named shells are a poor description. Most metals' empty p shells aren't projected on, so their neighbours' counts and shares take in part of that weight.", "The d shell of Pa is wide enough to take in part of the neighbours' states, so its weight in the filled states can be too high.", "The remaining notes are on the crystal's structure and ground state.", "Nearly all the compounds of Fr from which the hull is built are copies of like elements' compounds, so a missing competing phase is likelier than usual.", "Few compounds of Pa have been made, so a missing competing phase is likelier than usual.", "A partly filled 5f shell has several states in r²SCAN, and a calculation can end in one that is up to 0.1 eV per atom above the lowest, with another gap and another ranking of the magnetic orders.", "r²SCAN puts the filled 5f levels of protactinium too high and the empty ones too low, so the real gap may be much wider than r²SCAN's, as it was by 1.5 to 2 eV in our tests of three dioxides.", "With spin–orbit coupling a gap in r²SCAN is usually too narrow, so it needn't be nearer the real one than the gap without.", "r²SCAN can choose the wrong magnetic order, or give one to a crystal that really has none."], "caution": "The crystal's structure or ground state is in some doubt; see the notes after the results.", "structure": {"cell": {"a": 6.778, "c": 5.035}, "sites": [["Fr", "2d", "1/3", "2/3", 0.2981], ["Pa", "1a", 0, 0, 0], ["F", "6i", 0.1584, 0.8416, 0.7669]], "relaxed_in": "r²SCAN", "starting_structure": "a guess, made by putting other elements into another crystal's structure, with its cell estimated from like compounds, by learned potentials and a fit to DFT's volumes"}, "values": {"filled_shells": {"Pa 6d": {"electrons_per_atom": 1.2, "centre_eV": -7.3, "lower_mark_eV": -8.8, "upper_mark_eV": -6.6}, "Pa 5f": {"electrons_per_atom": 1.8, "centre_eV": -2.65, "lower_mark_eV": -6.6, "upper_mark_eV": 0.0}, "F 2p": {"electrons_per_atom": 5.5, "centre_eV": -6.42, "lower_mark_eV": -7.6, "upper_mark_eV": -5.7}}, "shares_within_0.3_eV_of_the_valence_band_top_percent": {"Pa 5f": 99}, "shares_within_0.3_eV_of_the_conduction_band_bottom_percent": {"Pa 5f": 93, "F 2p": 5, "the rest": 2}, "shares_of_the_highest_filled_state_percent": {"Pa 5f": 99}, "shares_of_the_lowest_empty_state_percent": {"Pa 6d": 3, "F 2p": 1, "the rest": 97}, "other_spins_edge_below_the_valence_band_top_eV": 5.41, "other_spins_edge_above_the_conduction_band_bottom_eV": 0.06, "top_and_bottom_have_opposite_spins": false}, "ground_state": {"method": "r²SCAN", "program": "our DFT code", "energy_above_hull_meV_per_atom": 0, "magnetic_order": "ferromagnetic", "kind_of_order_is_decided_in_this_method": false}, "notes_on_the_results": {"notes": ["The remaining notes are on the crystal's structure and ground state.", "The ground state's moments on protactinium are the spins alone, without the orbital moments that spin–orbit coupling brings. The real moments on protactinium, and their order, may be quite different, or they may vanish.", "The magnetic order is undecided, since the lowest states are too close to rank with confidence.", "The gap depends on the order: in r²SCAN and on the same k-points, another state, with opposed spins and no net moment, has a gap that is 0.06 eV wider."]}, "run_times": {"this_property": ["Our DFT code, r²SCAN single point with density of states (9 atoms, 5×5×5 k-mesh, 1,100-point k-mesh for the density of states, spin-polarised): 33 s on 16 vCPUs (Intel Xeon)."]}}